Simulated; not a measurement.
{"formula": "Na4Pd3PaO8", "space_group": "C2/m", "property": "band gap", "method": {"name": "HSE06, without phonons or spin–orbit coupling", "program": "dft", "known_error": "In our tests HSE06 and r²SCAN disagreed on which magnets are half-metals, as on Co₂MnSi and Co₂FeSi, and we have no test of one spin's gap against measurement."}, "notes": ["HSE06 exaggerates a metal's splitting of the spins, and can make a half-metal of one that really has no such gap, or no moments.", "The calculation keeps the crystal's symmetry, so it could miss a gap that needs orbitals or charges to order, or atoms to pair.", "Spin–orbit coupling, which is left out, can open a gap in a partly filled 4d or 5d shell.", "The remaining notes are on the crystal's structure and ground state.", "Few compounds of Pa have been made, so a missing competing phase is likelier than usual.", "Without a U, r²SCAN can turn an insulating oxide or halide with moments into a metal.", "r²SCAN can give a metal moments that are too large, or that the real one lacks, and can choose the wrong order."], "caution": "The crystal's structure or ground state is in some doubt; see the notes after the results.", "structure": {"cell": {"a": 12.677, "b": 6, "c": 6.344, "beta": 119.17}, "sites": [["Na", "2a", 0, 0, 0], ["Na", "2b", 0, 0.5, 0], ["Na", "4f", 0.25, 0.25, 0.5], ["Pd", "2c", 0, 0, 0.5], ["Pd", "4e", 0.25, 0.25, 0], ["Pa", "2d", 0, 0.5, 0.5], ["O", "4i", 0.2797, 0, 0.8309], ["O", "4i", 0.2889, 0, 0.2513], ["O", "8j", 0.0372, 0.241, 0.3161]], "relaxed_in": "r²SCAN", "starting_structure": "a calculated one from the Alexandria database"}, "values": {"band_gap_eV": 0.0, "gap_of_one_spin_eV": 3.09, "sizes_of_the_largest_moments_within_atomic_spheres_μB": {"O": 0.27, "Pd": 0.19}}, "ground_state": {"method": "r²SCAN", "program": "dft", "energy_above_hull_meV_per_atom": 85, "band_gap_eV": 0.0, "band_gap_with_spin_orbit_eV": 0.0, "magnetic_order": "ferromagnetic", "kind_of_order_is_decided_in_this_method": false}, "notes_on_the_results": {"notes": ["The bands touch, cross or nearly do, so any gap is under 0.05 eV.", "The band edges aren't followed once the gap has closed, so how far the bands overlap or have crossed is unknown.", "It is a half-metal in HSE06: the majority spin has a gap of 3.09 eV, with the Fermi level about 0.7 eV above the gap's lower edge.", "In r²SCAN it is a half-metal too.", "The remaining notes are on the crystal's structure and ground state.", "The magnetic order is undecided, since the lowest states are too close to rank with confidence."]}, "run_times": {"this_property": ["HSE06 single point with band energies, 3 runs (16 atoms, 75 k-points, spin-polarised): from 3.6 min (bands at 8 k-points) to 12 min (bands at 15 k-points) on 16 vCPUs, summing to 24 min.", "PBEsol+U single point (16 atoms, 16 k-points, spin-polarised): 26 s on 4 vCPUs (Intel Xeon).", "HSE06 single point (16 atoms, 75 k-points, spin-polarised): 3.0 min on 16 vCPUs (Intel Xeon).", "Together these used 7.3 vCPU-hours."]}}